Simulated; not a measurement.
{"formula": "MgAu14Ga", "space_group": "P4/mmm", "property": "Bader charges", "method": {"name": "r²SCAN, with Bader's analysis of the density", "program": "our DFT code", "known_error": "In our tests on over 100 crystals, our DFT code's and VASP's mean charges of an element differed by 0.01 e in the median, and by about 0.3 e at most, in perchlorates, where our DFT code's match a calculation with all the electrons."}, "notes": ["Sites are numbered by element in the order of the structure's list, and are given only where an element's atoms differ by 0.05 e or more.", "A Bader charge is not an oxidation state: in a salt it's usually smaller, and in an alloy it also counts how the atoms share the space.", "Our own script averages the atoms' charges, and gives any maximum of the density on a bond between two like atoms of a non-metal or metalloid to those atoms.", "Electrons between the atoms, as in an electride, count as an atom's unless the density has a maximum there.", "The values leave out spin–orbit coupling."], "values": {"mean_charges_e": {"Mg": 1.65, "Au": -0.17, "Ga": 0.76}, "charges_of_unlike_sites_e": {"Au1": -0.03, "Au2": -0.05, "Au3": -0.02, "Au4": -0.34, "Au5": -0.2}, "mean_basin_volumes_Å3": {"Mg": 5.5, "Au": 18.5, "Ga": 12.8}}, "structure": {"cell": {"a": 5.81, "c": 8.227}, "sites": [["Mg", "1a", 0, 0, 0], ["Au", "1b", 0, 0, 0.5], ["Au", "1d", 0.5, 0.5, 0.5], ["Au", "2e", 0, 0.5, 0.5], ["Au", "2f", 0, 0.5, 0], ["Au", "8r", 0.25, 0.25, 0.2444], ["Ga", "1c", 0.5, 0.5, 0]], "relaxed_in": "r²SCAN", "starting_structure": "a calculated one from the Alexandria database"}, "ground_state": {"method": "r²SCAN", "program": "our DFT code", "energy_above_hull_meV_per_atom": 26, "magnetic_order": "none"}, "run_times": {"this_property": ["Our DFT code, r²SCAN single point with Bader charges (16 atoms, 768 k-points): 33 s on 16 vCPUs (Intel Xeon)."]}}